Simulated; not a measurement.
{"material": "amorphous SiO₂/largely crystalline HfO₂ with an oxide layer of 75% Ta and 25% Al", "family": "dipole layers between amorphous silica and largely crystalline hafnia", "design": {"dopant": "Al", "codopant": "Ta", "share": 75}, "added_cations_1e14_per_cm2": {"Al": 1.81, "Ta": 5.44}, "method": "Learned potentials made this structure. NEP89 quenched the two films, and PET-MAD relaxed them, and then, with every mass set to 25 u, melted the middle of the stack at 5000 K, held it at 3200 K for 4.5 ps, cooled it to 1400 K in 9 ps and then to 100 K, and relaxed it. r²SCAN at 500 eV (PAW, Γ point, dipole correction) then relaxed it for up to 12 steps, towards 0.12 eV/Å. Atoms tagged 0 stayed where the potentials put them, and those tagged 2 moved as one body. The undoped stacks' and crystalline oxides' values were calculated beforehand in the DFT code, with the same PAW files. A threshold shift is the vacuum step of a blank, which is the same stack with a layer of HfO₂, less this stack's.", "check_against_measurements": "This method missed its check: for six elements, differences between mean shifts were 0.32 V off, where 0.25 was allowed and predicting no change gives 0.44. That supports a large change's direction, and not its size. The other quantities are unchecked. Measured with Al alone, in other stacks: +40 mV for each 10¹⁴/cm² (Suarez-Segovia et al., IEEE Electron Device Letters), and +0.12 V for 0.56 nm of its oxide (Zheng et al., IEEE Transactions on Electron Devices, 2022).", "limits": "There is no silicon channel, gate metal or fixed charge, and the layer was put at the interface by hand. The potentials have no explicit long-range electrostatics. PET-MAD's energies favour large dipoles more than r²SCAN's do, so it probably exaggerates differences between layers. The slab's free faces can set its gap. The melt's height is fixed by an assumed volume for each oxide, which the added thickness mostly repeats.", "note": "This is one small glass. Its step scatters from glass to glass by 0.6 to 1.2 V, depending on the layer, so only the mean of many is a prediction. A state's shares are as the DFT code divides it among the atoms, and another division would give other shares.", "zero_of_the_shifts": "The blank only adds HfO₂ to HfO₂, which should shift nothing, yet its vacuum step lies 0.26 ± 0.05 V from that of the stack with no layer, for an unknown cause. So the zero of these shifts is unsure by about that much, and those from the blank were mostly more negative than the measured ones.", "threshold_shift_of_all_cells_V": {"mean": 0.017, "standard_error": 0.079, "cells": 126, "mean_from_the_stack_with_no_layer": 0.278}, "r2SCAN": {"vacuum_step_hafnia_less_silica_eV": -2.328, "slab_gap_eV": 3.264, "highest_filled_state_shares": {"Si": 0.03, "O": 0.95, "Hf": 0.0, "Al": 0.01, "Ta": 0.0}, "lowest_empty_state_shares": {"Si": 0.0, "O": 0.37, "Hf": 0.08, "Al": 0.0, "Ta": 0.55}, "threshold_shift_V": 0.728, "largest_force_left_eV_per_angstrom": 0.065, "dopants": {"Al": {"effective_coordination_number": 4.09, "oxygen_bond_angstrom": 1.783, "share_of_its_oxygens_on_Si": 0.78, "share_of_its_oxygens_on_Hf": 0.22}, "Ta": {"effective_coordination_number": 5.06, "oxygen_bond_angstrom": 1.937, "share_of_its_oxygens_on_Si": 0.35, "share_of_its_oxygens_on_Hf": 0.58}}, "Si_O_Si_bridges": 41, "oxygens_on_one_Si": 14, "O_O_bonds": 0}, "structure_from_the_learned_potentials": {"cell_angstrom": [10.5, 10.5, 29.0], "elements": "Si Si Si Si O Si O O O O O O O O Si O Si O O O O Si Si O Si O Si Si O Si O Si O O Si O O Si Si O Si O O O Si O Si O O O O O O O O Si O O O Si O O O O O O Si O O O Si O O O O Hf Hf Hf O O Hf O Hf O Hf O O Hf O O Hf Hf O O Hf Hf O O Hf Hf O O O O Hf O O Hf O Hf O O Hf O O O O O O O Hf O O O O Hf Hf O O O O O Hf Hf O O O O O O O O Hf Hf O O O O O O O Al Ta Ta Ta Ta O O O Ta Al Ta O O O O O O O O", "tags": "10110101010010101001100110010000001010010001110011011111001011010101111012222222211112211112212111111122111221212121221211121121221112221212222211111111111111111111111111", "positions_angstrom": [[5.886, 8.456, 12.628], [0.029, 0.477, 6.18], [3.815, 3.158, 12.218], [1.266, 1.008, 9.789], [0.359, 4.674, 5.541], [8.946, 2.272, 10.882], [9.82, 3.483, 7.563], [7.754, 1.162, 11.15], [0.684, 6.24, 7.75], [6.882, 7.831, 13.803], [0.181, 1.954, 5.528], [3.672, 9.9, 7.832], [10.075, 7.487, 10.18], [10.15, 7.222, 5.552], [4.348, 4.035, 9.419], [7.643, 7.976, 5.63], [10.292, 6.185, 9.166], [6.54, 6.491, 7.428], [8.519, 3.264, 5.26], [5.692, 10.459, 9.677], [1.149, 7.264, 12.352], [5.299, 6.483, 8.44], [2.772, 0.63, 7.231], [4.652, 3.233, 10.805], [7.14, 10.316, 10.477], [7.267, 3.893, 7.482], [9.726, 9.904, 8.701], [2.06, 4.965, 10.727], [4.418, 3.445, 7.931], [9.18, 8.419, 6.056], [9.658, 9.838, 5.381], [4.358, 3.107, 6.361], [4.987, 6.878, 5.349], [2.139, 1.494, 8.459], [7.96, 6.611, 13.778], [1.559, 10.446, 6.388], [5.362, 0.81, 17.794], [0.732, 6.16, 6.12], [6.57, 6.749, 5.84], [5.174, 7.983, 9.039], [3.713, 6.039, 6.012], [9.44, 8.628, 7.675], [3.912, 6.239, 7.616], [6.914, 9.153, 11.588], [4.463, 9.416, 9.253], [2.911, 6.333, 10.984], [8.556, 4.02, 8.437], [9.779, 0.637, 7.625], [3.911, 1.68, 12.8], [0.43, 10.0, 14.928], [2.232, 6.563, 5.619], [10.381, 1.808, 10.216], [5.378, 5.304, 9.52], [8.962, 6.77, 12.515], [8.276, 3.256, 9.798], [10.184, 7.632, 11.827], [7.074, 5.351, 5.189], [8.817, 5.601, 8.76], [9.211, 3.022, 12.285], [9.993, 3.36, 5.952], [0.525, 5.176, 10.256], [10.023, 9.184, 12.422], [3.708, 4.437, 5.664], [0.632, 9.993, 9.49], [3.584, 1.677, 6.272], [2.346, 3.912, 11.965], [7.146, 3.866, 5.858], [2.766, 4.344, 9.434], [3.542, 9.22, 10.644], [8.354, 9.881, 9.524], [0.636, 10.038, 13.241], [5.812, 2.971, 5.627], [2.956, 6.078, 17.855], [0.602, 6.684, 23.758], [7.606, 6.683, 23.751], [4.105, 0.065, 22.28], [5.854, 2.729, 23.381], [7.605, 0.066, 22.282], [5.854, 4.2, 21.988], [9.357, 6.728, 21.795], [9.354, 2.729, 23.387], [4.752, 3.297, 16.486], [2.211, 0.123, 15.962], [10.472, 3.905, 14.478], [9.366, 1.253, 19.605], [5.856, 6.727, 21.795], [9.355, 4.2, 21.997], [4.044, 4.3, 18.25], [3.082, 7.273, 14.092], [4.204, 0.172, 20.125], [8.487, 3.813, 15.009], [7.605, 5.314, 22.278], [7.601, 3.877, 23.808], [7.52, 2.591, 19.0], [0.605, 5.316, 22.283], [0.963, 3.649, 16.369], [7.818, 5.412, 20.09], [7.536, 7.972, 19.752], [2.318, 6.666, 19.69], [1.99, 1.86, 19.546], [0.188, 2.719, 19.475], [4.494, 4.091, 13.445], [2.351, 1.48, 21.798], [2.354, 9.453, 21.997], [7.834, 4.388, 18.189], [0.553, 5.888, 20.088], [3.029, 8.759, 16.596], [0.603, 0.067, 22.284], [5.856, 1.477, 21.798], [6.011, 6.731, 19.719], [2.351, 6.731, 21.8], [4.656, 9.485, 12.933], [4.105, 5.315, 22.279], [4.225, 2.782, 19.548], [4.106, 6.682, 23.754], [5.927, 5.147, 18.411], [9.354, 9.451, 21.992], [4.105, 3.874, 23.806], [2.357, 0.581, 17.926], [5.855, 9.449, 21.991], [5.867, 1.446, 19.684], [7.556, 0.347, 20.186], [4.04, 0.653, 15.347], [0.604, 1.434, 23.758], [10.054, 8.244, 18.297], [9.238, 7.029, 19.718], [2.354, 2.728, 23.384], [0.917, 7.157, 16.076], [7.603, 9.125, 23.808], [0.601, 9.126, 23.809], [7.104, 0.381, 15.842], [4.038, 5.573, 20.146], [3.669, 9.475, 18.542], [2.353, 7.979, 23.385], [4.105, 9.124, 23.808], [0.605, 3.877, 23.811], [2.223, 8.553, 19.419], [7.605, 1.434, 23.757], [0.598, 0.34, 20.148], [4.104, 1.432, 23.753], [2.355, 4.201, 21.995], [9.354, 1.48, 21.801], [5.855, 7.977, 23.381], [9.354, 7.978, 23.381], [2.188, 9.598, 12.936], [9.009, 6.056, 17.883], [2.369, 1.006, 10.907], [2.187, 3.406, 18.058], [9.13, 1.762, 14.72], [6.54, 2.697, 14.808], [8.783, 8.837, 15.862], [10.347, 2.467, 13.467], [9.702, 7.398, 16.644], [3.114, 7.764, 12.216], [2.862, 6.75, 15.872], [8.968, 0.234, 15.876], [4.991, 7.19, 12.126], [8.85, 6.286, 15.125], [2.238, 4.982, 15.633], [5.536, 4.513, 14.931], [3.43, 0.169, 12.03], [5.52, 1.481, 16.016], [4.723, 5.976, 15.75], [1.409, 1.908, 15.714], [0.618, 1.083, 12.909], [9.421, 3.68, 16.847], [9.425, 0.678, 17.577], [7.106, 4.562, 16.309], [4.915, 8.01, 18.777], [7.124, 5.148, 13.81]]}, "structure_after_r2SCAN": {"cell_angstrom": [10.5, 10.5, 29.0], "elements": "Si Si Si Si O Si O O O O O O O O Si O Si O O O O Si Si O Si O Si Si O Si O Si O O Si O O Si Si O Si O O O Si O Si O O O O O O O O Si O O O Si O O O O O O Si O O O Si O O O O Hf Hf Hf O O Hf O Hf O Hf O O Hf O O Hf Hf O O Hf Hf O O Hf Hf O O O O Hf O O Hf O Hf O O Hf O O O O O O O Hf O O O O Hf Hf O O O O O Hf Hf O O O O O O O O Hf Hf O O O O O O O Al Ta Ta Ta Ta O O O Ta Al Ta O O O O O O O O", "tags": "10110101010010101001100110010000001010010001110011011111001011010101111012222222211112211112212111111122111221212121221211121121221112221212222211111111111111111111111111", "positions_angstrom": [[5.897, 8.507, 12.52], [0.029, 0.477, 6.18], [3.744, 3.158, 12.161], [1.266, 1.03, 9.782], [0.359, 4.674, 5.541], [8.949, 2.299, 10.869], [9.82, 3.483, 7.563], [7.77, 1.183, 11.158], [0.684, 6.24, 7.75], [6.855, 7.865, 13.712], [0.181, 1.954, 5.528], [3.672, 9.9, 7.832], [10.078, 7.549, 10.069], [10.15, 7.222, 5.552], [4.305, 4.051, 9.394], [7.643, 7.976, 5.63], [10.281, 6.2, 9.13], [6.54, 6.491, 7.428], [8.519, 3.264, 5.26], [5.671, 10.482, 9.691], [1.154, 7.346, 12.205], [5.299, 6.483, 8.44], [2.772, 0.63, 7.231], [4.583, 3.216, 10.764], [7.145, 10.359, 10.449], [7.267, 3.893, 7.482], [9.726, 9.904, 8.701], [2.003, 4.922, 10.696], [4.418, 3.445, 7.931], [9.18, 8.419, 6.056], [9.658, 9.838, 5.381], [4.358, 3.107, 6.361], [4.987, 6.878, 5.349], [2.139, 1.494, 8.459], [7.95, 6.674, 13.611], [1.559, 10.446, 6.388], [5.439, 0.898, 17.553], [0.732, 6.16, 6.12], [6.57, 6.749, 5.84], [5.192, 7.996, 9.02], [3.713, 6.039, 6.012], [9.44, 8.628, 7.675], [3.912, 6.239, 7.616], [6.982, 9.171, 11.53], [4.474, 9.422, 9.22], [2.936, 6.222, 11.009], [8.556, 4.02, 8.437], [9.779, 0.637, 7.625], [3.862, 1.712, 12.802], [0.426, 10.08, 14.774], [2.232, 6.563, 5.619], [10.396, 1.863, 10.205], [5.344, 5.307, 9.526], [8.951, 6.85, 12.358], [8.253, 3.258, 9.791], [10.183, 7.704, 11.703], [7.074, 5.351, 5.189], [8.817, 5.601, 8.76], [9.219, 3.085, 12.26], [9.993, 3.36, 5.952], [0.482, 5.206, 10.253], [10.023, 9.247, 12.298], [3.708, 4.437, 5.664], [0.615, 10.017, 9.518], [3.584, 1.677, 6.272], [2.229, 3.831, 11.92], [7.146, 3.866, 5.858], [2.713, 4.332, 9.393], [3.501, 9.204, 10.572], [8.333, 9.933, 9.474], [0.651, 10.088, 13.096], [5.812, 2.971, 5.627], [2.995, 6.19, 17.63], [0.664, 6.825, 23.486], [7.667, 6.825, 23.478], [4.167, 0.206, 22.008], [5.916, 2.871, 23.108], [7.666, 0.208, 22.01], [5.916, 4.341, 21.716], [9.419, 6.87, 21.523], [9.416, 2.87, 23.115], [4.805, 3.345, 16.25], [2.254, 0.198, 15.713], [10.549, 4.022, 14.282], [9.436, 1.383, 19.349], [5.918, 6.869, 21.523], [9.417, 4.342, 21.724], [4.111, 4.421, 17.965], [3.179, 7.342, 13.91], [4.267, 0.303, 19.859], [8.542, 3.869, 14.733], [7.667, 5.456, 22.005], [7.662, 4.018, 23.536], [7.604, 2.702, 18.752], [0.667, 5.458, 22.011], [1.02, 3.721, 16.134], [7.879, 5.525, 19.826], [7.619, 8.079, 19.495], [2.376, 6.805, 19.439], [2.078, 1.957, 19.269], [0.27, 2.834, 19.202], [4.43, 4.158, 13.31], [2.413, 1.622, 21.526], [2.415, 9.594, 21.724], [7.905, 4.486, 17.914], [0.616, 6.006, 19.839], [3.056, 8.829, 16.358], [0.664, 0.208, 22.011], [5.918, 1.618, 21.525], [6.08, 6.847, 19.431], [2.413, 6.872, 21.527], [4.716, 9.58, 12.808], [4.166, 5.457, 22.007], [4.318, 2.92, 19.274], [4.168, 6.823, 23.481], [5.994, 5.249, 18.146], [9.415, 9.593, 21.719], [4.167, 4.016, 23.534], [2.436, 0.682, 17.652], [5.917, 9.59, 21.719], [5.945, 1.58, 19.415], [7.62, 0.472, 19.927], [4.118, 0.627, 15.157], [0.666, 1.576, 23.486], [10.203, 8.296, 18.028], [9.307, 7.134, 19.439], [2.416, 2.87, 23.111], [0.965, 7.242, 15.751], [7.665, 9.267, 23.536], [0.663, 9.268, 23.537], [7.164, 0.464, 15.629], [4.108, 5.727, 19.88], [3.808, 9.596, 18.252], [2.415, 8.121, 23.112], [4.167, 9.265, 23.535], [0.666, 4.018, 23.538], [2.402, 8.689, 19.195], [7.666, 1.575, 23.485], [0.663, 0.456, 19.877], [4.166, 1.574, 23.48], [2.416, 4.343, 21.722], [9.416, 1.621, 21.529], [5.917, 8.119, 23.108], [9.415, 8.119, 23.109], [2.215, 9.638, 12.894], [9.048, 6.162, 17.618], [2.413, 1.007, 10.859], [2.264, 3.497, 17.809], [9.248, 1.839, 14.568], [6.565, 2.75, 14.523], [8.805, 8.893, 15.621], [10.5, 2.55, 13.327], [9.767, 7.477, 16.371], [3.124, 7.784, 12.047], [2.913, 6.841, 15.678], [9.02, 0.294, 15.665], [5.02, 7.261, 11.958], [8.86, 6.32, 14.927], [2.291, 5.063, 15.443], [5.568, 4.58, 14.719], [3.46, 0.198, 12.001], [5.573, 1.542, 15.752], [4.774, 6.022, 15.597], [1.533, 2.018, 15.39], [0.628, 1.118, 12.728], [9.479, 3.766, 16.608], [9.506, 0.744, 17.354], [7.152, 4.566, 16.057], [5.075, 8.146, 18.415], [7.122, 5.217, 13.581]]}, "run_times": ["melt and quench of 2 cells with the learned potential PET-MAD, 64 runs (170 atoms): 2,696 to 5,265 s each on 4 vCPUs (AMD EPYC, Intel Xeon).", "r²SCAN relaxation, 128 runs (170 atoms): 122 to 1,030 s each on 16 vCPUs (AMD EPYC, Intel Xeon).", "HSE06 single point, 4 runs (170 atoms): 577 to 1,175 s each on 16 vCPUs (Intel Xeon)."]}